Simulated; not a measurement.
{"formula": "Sr2TaMoO6", "space_group": "I4/m", "property": "quasiparticle band gap", "method": {"name": "G₀W₀ from r²SCAN, without phonons or spin–orbit coupling, but for the values that name the coupling", "program": "VASP 6.6.1", "known_error": "We have no test on such magnets, and in our tests on 16 magnetic insulators of 3d metals, G₀W₀ from r²SCAN missed the measured gap, mostly an optical one, by 0.35 eV on average and by 1.1 at worst, and was usually too narrow."}, "notes": ["The d orbitals of Mo are filled as in the ground state, but neither r²SCAN nor G₀W₀ has a U.", "Whether the gap is direct is judged in the zone of the magnetic cell, which is twice as large as the crystal's primitive cell and folds its bands.", "VASP gives the quasiparticle levels, in the ground state's magnetic order, and our own scripts extrapolate them in k-points and basis and interpolate them between k-points.", "The remaining notes are on the crystal's structure and ground state.", "The gap in r²SCAN+U may be too narrow, but a U on Mo or W can also open a gap in a crystal that is really a metal.", "r²SCAN+U can choose the wrong magnetic order, or give one to a crystal that really has none."], "caution": "The crystal's structure or ground state is in some doubt; see the notes after the results.", "structure": {"cell": {"a": 5.674, "c": 8.161}, "sites": [["Sr", "4d", 0, 0.5, 0.25], ["Ta", "2a", 0, 0, 0], ["Mo", "2b", 0, 0, 0.5], ["O", "4e", 0, 0, 0.2428], ["O", "8h", 0.194, 0.2902, 0]], "relaxed_in": "r²SCAN+U (U = 2.7 eV on Mo)", "starting_structure": "a calculated one, made by putting other elements into a structure from the Materials Project or the Crystallography Open Database and relaxing it with the learned potential PET-OMat"}, "values": {"band_gap_eV": 1.79, "gap_type": "indirect", "least_direct_gap_eV": 2.12, "numerical_error_eV": 0.16, "band_gap_with_spin_orbit_eV": 1.77, "band_gap_in_r²SCAN_eV": 0.93, "quasiparticle_weight_at_valence_top": 0.72, "quasiparticle_weight_at_conduction_bottom": 0.76}, "ground_state": {"method": "r²SCAN+U", "program": "our DFT code", "energy_above_hull_meV_per_atom": 0, "band_gap_eV": 2.22, "band_gap_with_spin_orbit_eV": 2.21, "magnetic_order": "antiferromagnetic"}, "notes_on_the_results": {"notes": ["By their charge within the atoms' spheres, the states at the top are 57% Mo d and 25% O p, and those at the bottom 35% Ta d and 34% Mo d. In these runs r²SCAN's own gap is 0.93 eV. The electrons' permittivity ε∞, in the RPA on r²SCAN's orbitals, is 5.9 on the finest mesh, and 6.4 on the one before. The quasiparticles' weights Z are 0.72 at the top and 0.76 at the bottom.", "Convergence: meshes of 2, 8 and 18 k-points, with the screening and the empty bands cut off at 100 eV, put the two edge states 1.62 eV apart. Extrapolating the mesh changes that by 0.00 eV, and extrapolating the basis by +0.17 eV. These steps are numerical, and only their sum is G₀W₀'s gap. The basis's effect was found on a coarse mesh, in the chemical cell with parallel spins, with cutoffs of up to 400 eV, and carried to these states by a fit on their orbitals. The gap's numerical error is about ±0.16 eV, mostly from the basis.", "With spin–orbit coupling and the spins along c, the gap is 1.77 eV. The shifts are those of like states in PBEsol+U, at the edges' k-points and others near them in energy. They are found in a fixed potential, so any reordering of the d orbitals is left out. Self-consistent r²SCAN+U was tried first, but didn't finish, or didn't reach this state or find its like levels.", "The remaining notes are on the crystal's structure and ground state.", "The lowest calculated mixture of competing phases rests on the fitted energy of Mo, with which that metal's compounds are usually off by 0.1 eV for each of its atoms, and seldom by over 0.3. Alloys and other metal-rich compounds of Mo are left out in r²SCAN+U, and one of them might lower the mixture."]}, "run_times": {"this_property": ["Our DFT code, r²SCAN+U single point with band energies (20 atoms, 150 k-points, bands at 4 k-points, spin-polarised): 19 s on 16 vCPUs (Intel Xeon)."]}}